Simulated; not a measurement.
{"material": "amorphous SiO₂/largely crystalline HfO₂ with an oxide layer of 50% Tc and 50% Yb", "family": "dipole layers between amorphous silica and largely crystalline hafnia", "design": {"dopant": "Tc", "codopant": "Yb", "share": 50}, "added_cations_1e14_per_cm2": {"Tc": 3.63, "Yb": 3.63}, "method": "Learned potentials made this structure. NEP89 quenched the two films, and PET-MAD relaxed them, and then, with every mass set to 25 u, melted the middle of the stack at 5000 K, held it at 3200 K for 4.5 ps, cooled it to 1400 K in 9 ps and then to 100 K, and relaxed it. r²SCAN in VASP at 420 eV (PAW, Γ point, dipole correction) then relaxed it for up to 12 steps, towards 0.12 eV/Å. Atoms tagged 0 stayed where the potentials put them, and those tagged 2 moved as one body. A threshold shift is the vacuum step of a blank, which is the same stack with a layer of HfO₂, less this stack's. The learned potential is poor for open 4f shells, so it melted Lu in place of Yb, and only the DFT relaxation tells the two apart. There Yb is trivalent, with its 4f electrons held in the core, so their levels are left out of the gap. In trials with Tc alone, no chain of bonds joined the silica to the hafnia in 8 of 11 cells. The shift of such a cell is that of two separate faces with the oxide between them, and not of a bonded gate stack. Our DFT code has no PAW file of Eu, Gd or Yb with 4f in the core, so VASP calculated these cells. The undoped ones are our DFT code's.", "check_against_measurements": "This method missed its check: for six elements, differences between mean shifts were 0.32 V off, where 0.25 was allowed and predicting no change gives 0.44. That supports a large change's direction, and not its size. The other quantities are unchecked. No measured shift was compared for Tc. No measured shift was compared for Yb.", "limits": "There is no silicon channel, gate metal or fixed charge, and the layer was put at the interface by hand. The potentials have no explicit long-range electrostatics. PET-MAD's energies favour large dipoles more than r²SCAN's do, so it probably exaggerates differences between layers. The slab's free faces can set its gap. The melt's height is fixed by an assumed volume for each oxide, which the added thickness mostly repeats.", "note": "This is one small glass. Its step scatters from glass to glass by 0.6 to 1.2 V, depending on the layer, so only the mean of many is a prediction. A state's shares are of its weight inside VASP's PAW spheres, and another division would give other shares.", "zero_of_the_shifts": "The blank only adds HfO₂ to HfO₂, which should shift nothing, yet its vacuum step lies 0.26 ± 0.05 V from that of the stack with no layer, for an unknown cause. So the zero of these shifts is unsure by about that much, and those from the blank were mostly more negative than the measured ones.", "r2SCAN": {"vacuum_step_hafnia_less_silica_eV": -1.335, "slab_gap_eV": 0.506, "highest_filled_state_shares": {"O": 0.91, "Si": 0.0, "Hf": 0.04, "Tc": 0.01, "Yb": 0.04}, "lowest_empty_state_shares": {"O": 0.36, "Si": 0.0, "Hf": 0.02, "Tc": 0.6, "Yb": 0.02}, "threshold_shift_V": 0.319, "largest_force_left_eV_per_angstrom": 0.206, "dopants": {"Tc": {"effective_coordination_number": 3.84, "oxygen_bond_angstrom": 1.724, "share_of_its_oxygens_on_Si": 0.12, "share_of_its_oxygens_on_Hf": 0.38}, "Yb": {"effective_coordination_number": 4.49, "oxygen_bond_angstrom": 2.151, "share_of_its_oxygens_on_Si": 0.19, "share_of_its_oxygens_on_Hf": 0.71}}, "Si_O_Si_bridges": 42, "oxygens_on_one_Si": 12, "O_O_bonds": 0}, "structure_from_the_learned_potentials": {"cell_angstrom": [10.5, 10.5, 31.0], "elements": "O Si O O O Si Si Si Si O O Si O O O O Si O O O O O O Si O Si O O O O O Si O O O O Si O O Si O O Si O Si Si O O O Si Si Si Si O Si Si O Si O O O Si Si O O O O O O O O O O Hf O O O Hf Hf Hf O O O Hf O O O O Hf Hf Hf Hf O Hf Hf O O O O O Hf Hf O O O Hf Hf Hf O O O O O O O Hf O O O O O O O Hf O O Hf Hf Hf O O Hf O O O O Hf O O O O O O Hf O Tc O O Yb O O Yb O O O O O O O Tc Tc O O O O Tc O O O O Yb Yb", "tags": "1001110111111100000110001101011101111010101110000101000111010000011100012222111221212111111121221122212122212222111211122112121221112211221122121111111111111111111111111111", "positions_angstrom": [[2.864, 9.351, 11.854], [4.524, 10.298, 6.035], [1.972, 4.996, 6.581], [3.039, 0.146, 9.64], [0.952, 0.763, 11.251], [4.719, 5.119, 11.819], [3.104, 3.962, 7.152], [10.147, 6.639, 12.571], [4.459, 9.067, 11.782], [1.098, 8.972, 9.974], [8.589, 6.264, 12.843], [0.032, 7.594, 15.35], [3.454, 1.641, 11.69], [7.926, 2.295, 9.609], [4.598, 0.019, 7.673], [3.506, 0.895, 5.372], [0.924, 6.164, 7.047], [7.426, 4.479, 6.428], [9.435, 8.549, 8.745], [10.163, 3.026, 10.705], [7.36, 1.346, 12.108], [1.912, 10.171, 6.977], [0.801, 6.593, 8.616], [9.848, 1.529, 6.38], [0.303, 9.089, 15.943], [7.631, 4.969, 12.746], [3.828, 8.836, 5.811], [9.886, 1.807, 13.146], [4.62, 3.964, 6.484], [4.877, 3.658, 10.903], [4.736, 5.937, 10.375], [0.12, 7.76, 9.581], [3.237, 8.404, 8.33], [1.601, 3.037, 12.447], [6.026, 5.332, 12.711], [0.668, 5.403, 12.803], [1.939, 10.117, 10.72], [7.57, 10.186, 7.629], [7.871, 4.02, 14.01], [2.565, 8.672, 6.855], [0.047, 7.727, 13.708], [9.697, 3.078, 6.786], [0.361, 2.137, 11.93], [4.955, 7.798, 12.621], [4.965, 7.626, 14.28], [2.15, 1.126, 6.255], [9.974, 0.565, 7.693], [9.91, 5.659, 6.663], [6.497, 2.114, 7.016], [4.732, 4.57, 9.482], [7.138, 0.727, 6.445], [7.447, 1.087, 10.526], [8.919, 4.444, 7.134], [8.658, 4.427, 8.753], [4.135, 9.626, 8.958], [8.756, 3.577, 10.12], [4.989, 9.024, 10.216], [1.926, 4.439, 13.174], [6.092, 4.233, 8.631], [1.208, 6.676, 15.974], [2.488, 2.455, 7.151], [8.942, 10.105, 8.511], [6.124, 3.7, 7.087], [1.508, 7.546, 6.373], [8.492, 1.073, 5.6], [7.938, 4.31, 11.292], [8.423, 10.404, 10.04], [10.195, 7.094, 10.998], [3.309, 4.565, 8.617], [6.03, 0.002, 5.499], [0.724, 1.404, 5.522], [5.445, 2.522, 13.317], [3.519, 2.812, 23.81], [5.269, 3.929, 24.091], [0.023, 5.339, 23.609], [5.263, 5.3, 25.56], [7.834, 7.169, 20.767], [7.083, 10.475, 21.512], [6.716, 5.672, 21.386], [7.022, 1.346, 25.201], [7.02, 0.089, 23.619], [8.561, 3.967, 21.834], [1.768, 0.049, 25.573], [4.755, 0.279, 15.596], [7.017, 8.063, 23.802], [3.682, 9.416, 19.955], [6.938, 9.679, 19.625], [6.762, 0.816, 15.543], [5.152, 3.533, 17.966], [7.535, 2.804, 20.388], [10.394, 10.449, 21.398], [3.686, 4.89, 21.144], [3.508, 5.34, 23.61], [2.993, 5.88, 16.163], [8.773, 3.927, 24.094], [8.766, 5.302, 25.561], [5.192, 9.561, 21.982], [8.747, 1.199, 21.045], [8.775, 0.05, 25.571], [5.27, 0.05, 25.574], [5.267, 9.18, 24.101], [7.298, 6.336, 16.328], [3.516, 0.088, 23.617], [6.936, 2.186, 18.48], [0.022, 2.812, 23.812], [3.513, 6.591, 25.195], [1.77, 3.93, 24.098], [0.287, 10.01, 17.632], [0.021, 0.09, 23.613], [0.016, 8.064, 23.805], [5.273, 2.492, 25.62], [1.762, 7.743, 25.624], [8.735, 9.352, 22.022], [3.536, 1.357, 21.124], [6.139, 4.794, 16.803], [3.521, 1.343, 25.201], [2.126, 5.814, 19.264], [9.002, 2.211, 16.409], [1.88, 9.635, 21.933], [1.772, 2.492, 25.628], [5.268, 7.74, 25.623], [10.208, 9.384, 19.659], [3.432, 4.162, 17.078], [7.015, 6.593, 25.19], [1.901, 4.188, 21.893], [7.012, 5.338, 23.605], [7.02, 0.425, 17.542], [8.768, 9.18, 24.097], [0.022, 1.341, 25.201], [3.25, 1.165, 14.826], [0.876, 1.522, 20.96], [8.39, 8.291, 19.301], [7.024, 2.813, 23.807], [8.763, 7.742, 25.622], [4.538, 1.829, 17.066], [4.946, 6.513, 20.728], [1.766, 9.18, 24.098], [3.515, 8.063, 23.811], [1.741, 8.474, 18.419], [9.6, 3.108, 19.249], [1.766, 5.3, 25.571], [8.771, 2.493, 25.628], [0.667, 3.938, 17.012], [0.016, 6.594, 25.194], [3.989, 6.974, 17.469], [5.088, 1.609, 11.928], [5.791, 1.104, 10.248], [9.987, 6.777, 18.873], [8.051, 1.977, 14.046], [6.813, 4.556, 19.768], [5.306, 4.206, 22.04], [0.114, 3.343, 21.316], [4.1, 3.786, 19.647], [4.392, 9.0, 14.868], [1.106, 7.424, 21.07], [9.119, 6.984, 15.853], [5.172, 10.376, 12.546], [6.422, 7.32, 14.901], [1.025, 1.242, 17.34], [1.1, 7.178, 19.405], [3.536, 10.258, 21.472], [8.66, 4.754, 17.296], [4.003, 6.393, 14.6], [3.272, 5.054, 12.464], [6.193, 1.674, 21.183], [9.642, 3.393, 17.488], [5.393, 9.807, 17.398], [8.751, 9.96, 17.659], [2.192, 4.216, 14.748], [7.1, 7.44, 17.993], [5.066, 8.075, 18.742], [2.465, 2.477, 16.183]]}, "structure_after_r2SCAN": {"cell_angstrom": [10.5, 10.5, 31.0], "elements": "O Si O O O Si Si Si Si O O Si O O O O Si O O O O O O Si O Si O O O O O Si O O O O Si O O Si O O Si O Si Si O O O Si Si Si Si O Si Si O Si O O O Si Si O O O O O O O O O O Hf O O O Hf Hf Hf O O O Hf O O O O Hf Hf Hf Hf O Hf Hf O O O O O Hf Hf O O O Hf Hf Hf O O O O O O O Hf O O O O O O O Hf O O Hf Hf Hf O O Hf O O O O Hf O O O O O O Hf O Tc O O Yb O O Yb O O O O O O O Tc Tc O O O O Tc O O O O Yb Yb", "tags": "1001110111111100000110001101011101111010101110000101000111010000011100012222111221212111111121221122212122212222111211122112121221112211221122121111111111111111111111111111", "positions_angstrom": [[2.874, 9.393, 11.827], [4.524, 10.298, 6.035], [1.972, 4.996, 6.581], [3.035, 0.152, 9.621], [0.987, 0.833, 11.213], [4.712, 5.194, 11.798], [3.104, 3.962, 7.152], [10.093, 6.74, 12.535], [4.468, 9.128, 11.751], [1.085, 8.978, 9.991], [8.551, 6.337, 12.851], [0.004, 7.953, 15.225], [3.432, 1.66, 11.712], [7.954, 2.314, 9.615], [4.598, 0.019, 7.673], [3.506, 0.895, 5.372], [0.924, 6.164, 7.047], [7.426, 4.479, 6.428], [9.435, 8.549, 8.745], [10.193, 3.09, 10.674], [7.327, 1.398, 12.086], [1.912, 10.171, 6.977], [0.801, 6.593, 8.616], [9.848, 1.529, 6.38], [0.249, 9.489, 15.732], [7.623, 5.021, 12.723], [3.828, 8.836, 5.811], [9.904, 1.855, 13.08], [4.62, 3.964, 6.484], [4.848, 3.693, 10.912], [4.772, 5.967, 10.336], [0.116, 7.766, 9.568], [3.237, 8.404, 8.33], [1.607, 3.15, 12.411], [6.014, 5.365, 12.696], [0.633, 5.527, 12.784], [1.929, 10.144, 10.699], [7.57, 10.186, 7.629], [7.891, 4.041, 13.946], [2.565, 8.672, 6.855], [-0.015, 7.918, 13.579], [9.697, 3.078, 6.786], [0.397, 2.207, 11.888], [4.991, 7.869, 12.573], [4.956, 7.79, 14.231], [2.15, 1.126, 6.255], [9.974, 0.565, 7.693], [9.91, 5.659, 6.663], [6.497, 2.114, 7.016], [4.735, 4.587, 9.466], [7.138, 0.727, 6.445], [7.44, 1.111, 10.512], [8.919, 4.444, 7.134], [8.658, 4.427, 8.753], [4.135, 9.626, 8.958], [8.767, 3.607, 10.121], [5.02, 9.071, 10.2], [1.902, 4.573, 13.112], [6.092, 4.233, 8.631], [1.168, 7.033, 15.865], [2.488, 2.455, 7.151], [8.942, 10.105, 8.511], [6.124, 3.7, 7.087], [1.508, 7.546, 6.373], [8.492, 1.073, 5.6], [7.941, 4.373, 11.265], [8.401, 10.412, 10.037], [10.125, 7.109, 10.954], [3.309, 4.565, 8.617], [6.03, 0.002, 5.499], [0.724, 1.404, 5.522], [5.398, 2.549, 13.31], [3.43, 3.424, 23.546], [5.18, 4.541, 23.828], [-0.067, 5.951, 23.346], [5.173, 5.912, 25.297], [7.742, 7.68, 20.667], [7.011, 11.118, 21.285], [6.666, 6.133, 21.159], [6.932, 1.958, 24.937], [6.93, 0.701, 23.355], [8.443, 4.59, 21.554], [1.679, 0.662, 25.309], [4.697, 0.475, 15.47], [6.927, 8.675, 23.538], [3.59, 9.911, 19.715], [6.847, 10.217, 19.466], [6.72, 0.983, 15.444], [5.144, 3.922, 17.811], [7.537, 3.355, 20.058], [10.308, 11.058, 21.168], [3.609, 5.413, 20.883], [3.418, 5.952, 23.346], [2.91, 6.142, 16.074], [8.683, 4.54, 23.83], [8.676, 5.915, 25.298], [5.113, 10.189, 21.738], [8.69, 1.793, 20.866], [8.685, 0.662, 25.307], [5.18, 0.663, 25.31], [5.177, 9.793, 23.838], [7.325, 6.726, 16.329], [3.427, 0.7, 23.354], [7.004, 2.65, 18.218], [-0.068, 3.425, 23.548], [3.423, 7.203, 24.931], [1.68, 4.542, 23.834], [0.154, 10.404, 17.431], [-0.068, 0.702, 23.35], [-0.074, 8.676, 23.541], [5.184, 3.105, 25.357], [1.672, 8.355, 25.361], [8.643, 9.935, 21.745], [3.428, 1.84, 20.79], [6.126, 5.21, 16.715], [3.431, 1.956, 24.937], [1.938, 6.202, 19.02], [9.086, 2.5, 16.181], [1.794, 10.231, 21.682], [1.683, 3.105, 25.364], [5.178, 8.352, 25.359], [10.17, 9.896, 19.494], [3.435, 4.456, 16.957], [6.925, 7.205, 24.926], [1.822, 4.761, 21.66], [6.923, 5.951, 23.342], [6.857, 0.801, 17.455], [8.678, 9.793, 23.834], [-0.068, 1.954, 24.938], [3.097, 1.29, 14.856], [0.818, 2.12, 20.784], [8.317, 8.824, 19.242], [6.934, 3.426, 23.544], [8.673, 8.355, 25.358], [4.646, 2.139, 16.931], [4.875, 7.017, 20.463], [1.676, 9.793, 23.834], [3.425, 8.676, 23.547], [1.627, 8.898, 18.184], [9.55, 3.622, 19.016], [1.677, 5.913, 25.308], [8.681, 3.106, 25.364], [0.711, 4.262, 16.844], [-0.074, 7.207, 24.931], [3.901, 7.281, 17.336], [5.065, 1.682, 11.882], [5.784, 1.171, 10.21], [9.855, 7.277, 18.799], [8.087, 2.015, 14.01], [6.722, 5.054, 19.5], [5.213, 4.77, 21.811], [0.035, 3.95, 21.073], [4.042, 4.261, 19.456], [4.376, 9.195, 14.732], [1.189, 7.913, 20.855], [9.09, 7.432, 15.803], [5.173, 10.453, 12.487], [6.42, 7.552, 14.843], [0.927, 1.628, 17.289], [1.014, 7.626, 19.212], [3.451, 10.753, 21.192], [8.695, 5.07, 16.892], [3.987, 6.567, 14.548], [3.247, 5.187, 12.4], [6.131, 2.276, 20.838], [9.66, 3.733, 17.227], [5.257, 10.111, 17.274], [8.631, 10.38, 17.521], [2.171, 4.412, 14.688], [7.062, 7.887, 17.945], [4.993, 8.382, 18.576], [2.467, 2.747, 16.134]]}, "run_times": ["melt and quench of 2 cells with the learned potential PET-MAD, 64 runs (172 atoms): 3,918 to 6,129 s each on 4 vCPUs (AMD EPYC).", "r²SCAN relaxation in VASP, 125 runs (172 atoms): 1,512 to 23,569 s each on 16 vCPUs (AMD EPYC, Intel Xeon).", "HSE06 single point in VASP, 4 runs (172 atoms): 1,584 to 2,868 s each on 16 vCPUs (AMD EPYC).", "r²SCAN relaxation in VASP, with no result as it passed its time limit, 2 runs: 24,004 s each on 16 vCPUs (AMD EPYC)."]}